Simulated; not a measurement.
{"series": "dissociative adsorption, as the cover of the other sites changes (reaction: SiHCl₃(g) → SiCl₃* + H*; crystal: Si; face: (001)-2×1 with rebonded SB steps; at the two atoms of the upper terrace's last dimer (bare Si and bare Si))", "what_changes": "the cover of the other sites", "about": "These values are gathered from the members' own records, and the series may have further members that aren't given here. A pair of members is compared in the methods that have both. The methods disagree on it if two put it in opposite orders, each by more than any stated margin, and it's otherwise too close to tell if one is within that margin. Signs are counted likewise. A percentage is null where the mean size is within the margin. Agreement between methods doesn't show that they're right.", "quantities": [{"quantity": "the barrier from the lowest earlier minimum on the surface to the saddle, in eV", "methods_and_checks": [{"for": ["H"], "about": "Plane-wave PAW DFT on slabs in the DFT code, with no zero-point terms. A learned potential proposed the structures, r²SCAN+rVV10 converged them, and any other method is a single point on those. This sort of step missed our check against measurements. Against 3 measured activation energies of hydrides' and HCl's sticking on Si(001) and Ge(001), with zero-point terms added and the lowest of our mechanisms for each, r²SCAN+rVV10 was off by 0.33 eV on average (98% of their mean size), and too low in each. On the same structures the error was 0.26 eV (77%) in HSE06-D3(BJ), 0.21 eV (62%) in rev-vdW-DF2, 0.19 eV (57%) in RPBE. An apparent activation energy of sticking is only a rough measure of the saddle's energy from the gas. RPBE has no dispersion term, so can put a state that dispersion binds, as it does a large adsorbed molecule, far too high. The methods' agreement is therefore also counted without it. A value “on a cluster” is a hybrid's on the slab, corrected to the named method on a cluster that is cut from it, and so isn't independent of that hybrid's."}, {"for": ["none"], "about": "Plane-wave PAW DFT on slabs in the DFT code, with no zero-point terms. A learned potential proposed the structures, r²SCAN+rVV10 converged them, and any other method is a single point on those. This sort of step missed our check against measurements. Against 3 measured activation energies of hydrides' and HCl's sticking on Si(001) and Ge(001), with zero-point terms added and the lowest of our mechanisms for each, r²SCAN+rVV10 was off by 0.33 eV on average (98% of their mean size), and too low in each. On the same structures the error was 0.26 eV (77%) in HSE06-D3(BJ), 0.21 eV (62%) in rev-vdW-DF2, 0.19 eV (57%) in RPBE. An apparent activation energy of sticking is only a rough measure of the saddle's energy from the gas. RPBE has no dispersion term, so can put a state that dispersion binds, as it does a large adsorbed molecule, far too high. The methods' agreement is therefore also counted without it."}], "members": [{"member": "H", "r²SCAN+rVV10": 0.38, "HSE06-D3(BJ)": 0.38, "rev-vdW-DF2": 0.37, "RPBE": 0.3}, {"member": "none", "note": "Its own record lists a doubt.", "r²SCAN+rVV10": 0.47, "HSE06-D3(BJ)": 0.45, "rev-vdW-DF2": 0.49, "RPBE": 0.37}], "agreement": {"margin": 0.03, "all methods but RPBE": {"on_each_member's_sign": {"agree": 2, "disagree": 0}, "on_each_pair's_order": {"agree": 1, "disagree": 0}}, "all methods": {"on_each_member's_sign": {"agree": 2, "disagree": 0}, "on_each_pair's_order": {"agree": 1, "disagree": 0}}, "HSE06-D3(BJ) against r²SCAN+rVV10": {"on_each_member's_sign": {"agree": 2, "disagree": 0}, "on_each_pair's_order": {"agree": 1, "disagree": 0}, "mean_difference": -0.01, "mean_absolute_difference_as_percent_of_the_mean_size": 2.4, "mean_absolute_difference_in_changes_between_members_as_percent_of_their_mean_size": 22.2}, "rev-vdW-DF2 against r²SCAN+rVV10": {"on_each_member's_sign": {"agree": 2, "disagree": 0}, "on_each_pair's_order": {"agree": 1, "disagree": 0}, "mean_difference": 0.005, "mean_absolute_difference_as_percent_of_the_mean_size": 3.5, "mean_absolute_difference_in_changes_between_members_as_percent_of_their_mean_size": 33.3}, "RPBE against r²SCAN+rVV10": {"on_each_member's_sign": {"agree": 2, "disagree": 0}, "on_each_pair's_order": {"agree": 1, "disagree": 0}, "mean_difference": -0.09, "mean_absolute_difference_as_percent_of_the_mean_size": 21.2, "mean_absolute_difference_in_changes_between_members_as_percent_of_their_mean_size": 22.2}}}, {"quantity": "the largest rise on the whole way from the reactants to the products, any desorption included, in eV", "methods_and_checks": [{"for": ["H"], "about": "Plane-wave PAW DFT on slabs in the DFT code, with no zero-point terms. A learned potential proposed the structures, r²SCAN+rVV10 converged them, and any other method is a single point on those. This sort of step missed our check against measurements. Against 3 measured activation energies of hydrides' and HCl's sticking on Si(001) and Ge(001), with zero-point terms added and the lowest of our mechanisms for each, r²SCAN+rVV10 was off by 0.33 eV on average (98% of their mean size), and too low in each. On the same structures the error was 0.26 eV (77%) in HSE06-D3(BJ), 0.21 eV (62%) in rev-vdW-DF2, 0.19 eV (57%) in RPBE. An apparent activation energy of sticking is only a rough measure of the saddle's energy from the gas. RPBE has no dispersion term, so can put a state that dispersion binds, as it does a large adsorbed molecule, far too high. The methods' agreement is therefore also counted without it. A value “on a cluster” is a hybrid's on the slab, corrected to the named method on a cluster that is cut from it, and so isn't independent of that hybrid's."}, {"for": ["none"], "about": "Plane-wave PAW DFT on slabs in the DFT code, with no zero-point terms. A learned potential proposed the structures, r²SCAN+rVV10 converged them, and any other method is a single point on those. This sort of step missed our check against measurements. Against 3 measured activation energies of hydrides' and HCl's sticking on Si(001) and Ge(001), with zero-point terms added and the lowest of our mechanisms for each, r²SCAN+rVV10 was off by 0.33 eV on average (98% of their mean size), and too low in each. On the same structures the error was 0.26 eV (77%) in HSE06-D3(BJ), 0.21 eV (62%) in rev-vdW-DF2, 0.19 eV (57%) in RPBE. An apparent activation energy of sticking is only a rough measure of the saddle's energy from the gas. RPBE has no dispersion term, so can put a state that dispersion binds, as it does a large adsorbed molecule, far too high. The methods' agreement is therefore also counted without it."}], "members": [{"member": "H", "r²SCAN+rVV10": 0.38, "HSE06-D3(BJ)": 0.38, "rev-vdW-DF2": 0.37, "RPBE": 0.55}, {"member": "none", "note": "Its own record lists a doubt.", "r²SCAN+rVV10": 0.47, "HSE06-D3(BJ)": 0.45, "rev-vdW-DF2": 0.49, "RPBE": 0.55}], "agreement": {"margin": 0.03, "all methods but RPBE": {"on_each_member's_sign": {"agree": 2, "disagree": 0}, "on_each_pair's_order": {"agree": 1, "disagree": 0}}, "all methods": {"on_each_member's_sign": {"agree": 2, "disagree": 0}, "on_each_pair's_order": {"agree": 0, "disagree": 0, "too_close_to_tell": 1}}, "HSE06-D3(BJ) against r²SCAN+rVV10": {"on_each_member's_sign": {"agree": 2, "disagree": 0}, "on_each_pair's_order": {"agree": 1, "disagree": 0}, "mean_difference": -0.01, "mean_absolute_difference_as_percent_of_the_mean_size": 2.4, "mean_absolute_difference_in_changes_between_members_as_percent_of_their_mean_size": 22.2}, "rev-vdW-DF2 against r²SCAN+rVV10": {"on_each_member's_sign": {"agree": 2, "disagree": 0}, "on_each_pair's_order": {"agree": 1, "disagree": 0}, "mean_difference": 0.005, "mean_absolute_difference_as_percent_of_the_mean_size": 3.5, "mean_absolute_difference_in_changes_between_members_as_percent_of_their_mean_size": 33.3}, "RPBE against r²SCAN+rVV10": {"on_each_member's_sign": {"agree": 2, "disagree": 0}, "on_each_pair's_order": {"agree": 0, "disagree": 0, "too_close_to_tell": 1}, "mean_difference": 0.125, "mean_absolute_difference_as_percent_of_the_mean_size": 29.4, "mean_absolute_difference_in_changes_between_members_as_percent_of_their_mean_size": 100.0}}}, {"quantity": "the saddle's energy from the gas, in eV", "methods_and_checks": [{"for": ["H"], "about": "Plane-wave PAW DFT on slabs in the DFT code, with no zero-point terms. A learned potential proposed the structures, r²SCAN+rVV10 converged them, and any other method is a single point on those. This sort of step missed our check against measurements. Against 3 measured activation energies of hydrides' and HCl's sticking on Si(001) and Ge(001), with zero-point terms added and the lowest of our mechanisms for each, r²SCAN+rVV10 was off by 0.33 eV on average (98% of their mean size), and too low in each. On the same structures the error was 0.26 eV (77%) in HSE06-D3(BJ), 0.21 eV (62%) in rev-vdW-DF2, 0.19 eV (57%) in RPBE. An apparent activation energy of sticking is only a rough measure of the saddle's energy from the gas. RPBE has no dispersion term, so can put a state that dispersion binds, as it does a large adsorbed molecule, far too high. The methods' agreement is therefore also counted without it. A value “on a cluster” is a hybrid's on the slab, corrected to the named method on a cluster that is cut from it, and so isn't independent of that hybrid's."}, {"for": ["none"], "about": "Plane-wave PAW DFT on slabs in the DFT code, with no zero-point terms. A learned potential proposed the structures, r²SCAN+rVV10 converged them, and any other method is a single point on those. This sort of step missed our check against measurements. Against 3 measured activation energies of hydrides' and HCl's sticking on Si(001) and Ge(001), with zero-point terms added and the lowest of our mechanisms for each, r²SCAN+rVV10 was off by 0.33 eV on average (98% of their mean size), and too low in each. On the same structures the error was 0.26 eV (77%) in HSE06-D3(BJ), 0.21 eV (62%) in rev-vdW-DF2, 0.19 eV (57%) in RPBE. An apparent activation energy of sticking is only a rough measure of the saddle's energy from the gas. RPBE has no dispersion term, so can put a state that dispersion binds, as it does a large adsorbed molecule, far too high. The methods' agreement is therefore also counted without it."}], "members": [{"member": "H", "r²SCAN+rVV10": 0.04, "HSE06-D3(BJ)": -0.12, "rev-vdW-DF2": 0.03, "RPBE": 0.55, "ωB97M-V on a cluster": 0.0}, {"member": "none", "note": "Its own record lists a doubt.", "r²SCAN+rVV10": 0.03, "HSE06-D3(BJ)": -0.17, "rev-vdW-DF2": 0.04, "RPBE": 0.55}], "agreement": {"margin": 0.03, "all methods but RPBE and ωB97M-V on a cluster": {"on_each_member's_sign": {"agree": 0, "disagree": 2}, "on_each_pair's_order": {"agree": 0, "disagree": 0, "too_close_to_tell": 1}}, "all methods": {"on_each_member's_sign": {"agree": 0, "disagree": 2}, "on_each_pair's_order": {"agree": 0, "disagree": 0, "too_close_to_tell": 1}}, "HSE06-D3(BJ) against r²SCAN+rVV10": {"on_each_member's_sign": {"agree": 0, "disagree": 1, "too_close_to_tell": 1}, "on_each_pair's_order": {"agree": 0, "disagree": 0, "too_close_to_tell": 1}, "mean_difference": -0.18, "mean_absolute_difference_as_percent_of_the_mean_size": 514.3, "mean_absolute_difference_in_changes_between_members_as_percent_of_their_mean_size": null}, "rev-vdW-DF2 against r²SCAN+rVV10": {"on_each_member's_sign": {"agree": 0, "disagree": 0, "too_close_to_tell": 2}, "on_each_pair's_order": {"agree": 0, "disagree": 0, "too_close_to_tell": 1}, "mean_difference": 0.0, "mean_absolute_difference_as_percent_of_the_mean_size": 28.6, "mean_absolute_difference_in_changes_between_members_as_percent_of_their_mean_size": null}, "RPBE against r²SCAN+rVV10": {"on_each_member's_sign": {"agree": 1, "disagree": 0, "too_close_to_tell": 1}, "on_each_pair's_order": {"agree": 0, "disagree": 0, "too_close_to_tell": 1}, "mean_difference": 0.515, "mean_absolute_difference_as_percent_of_the_mean_size": 1471.4, "mean_absolute_difference_in_changes_between_members_as_percent_of_their_mean_size": null}}}, {"quantity": "the adsorption energy, in eV", "methods_and_checks": [{"for": ["H"], "about": "Plane-wave PAW DFT on slabs in the DFT code, with no zero-point terms. A learned potential proposed the structures, r²SCAN+rVV10 converged them, and any other method is a single point on those. This sort of step missed our check against measurements. Against 3 measured activation energies of hydrides' and HCl's sticking on Si(001) and Ge(001), with zero-point terms added and the lowest of our mechanisms for each, r²SCAN+rVV10 was off by 0.33 eV on average (98% of their mean size), and too low in each. On the same structures the error was 0.26 eV (77%) in HSE06-D3(BJ), 0.21 eV (62%) in rev-vdW-DF2, 0.19 eV (57%) in RPBE. An apparent activation energy of sticking is only a rough measure of the saddle's energy from the gas. RPBE has no dispersion term, so can put a state that dispersion binds, as it does a large adsorbed molecule, far too high. The methods' agreement is therefore also counted without it. A value “on a cluster” is a hybrid's on the slab, corrected to the named method on a cluster that is cut from it, and so isn't independent of that hybrid's."}, {"for": ["none"], "about": "Plane-wave PAW DFT on slabs in the DFT code, with no zero-point terms. A learned potential proposed the structures, r²SCAN+rVV10 converged them, and any other method is a single point on those. This sort of step missed our check against measurements. Against 3 measured activation energies of hydrides' and HCl's sticking on Si(001) and Ge(001), with zero-point terms added and the lowest of our mechanisms for each, r²SCAN+rVV10 was off by 0.33 eV on average (98% of their mean size), and too low in each. On the same structures the error was 0.26 eV (77%) in HSE06-D3(BJ), 0.21 eV (62%) in rev-vdW-DF2, 0.19 eV (57%) in RPBE. An apparent activation energy of sticking is only a rough measure of the saddle's energy from the gas. RPBE has no dispersion term, so can put a state that dispersion binds, as it does a large adsorbed molecule, far too high. The methods' agreement is therefore also counted without it."}], "members": [{"member": "H", "r²SCAN+rVV10": -0.34, "HSE06-D3(BJ)": -0.5, "rev-vdW-DF2": -0.34, "RPBE": 0.25}, {"member": "none", "note": "Its own record lists a doubt.", "r²SCAN+rVV10": -0.45, "HSE06-D3(BJ)": -0.62, "rev-vdW-DF2": -0.45, "RPBE": 0.18}], "agreement": {"margin": 0.03, "all methods but RPBE": {"on_each_member's_sign": {"agree": 2, "disagree": 0}, "on_each_pair's_order": {"agree": 1, "disagree": 0}}, "all methods": {"on_each_member's_sign": {"agree": 0, "disagree": 2}, "on_each_pair's_order": {"agree": 1, "disagree": 0}}, "HSE06-D3(BJ) against r²SCAN+rVV10": {"on_each_member's_sign": {"agree": 2, "disagree": 0}, "on_each_pair's_order": {"agree": 1, "disagree": 0}, "mean_difference": -0.165, "mean_absolute_difference_as_percent_of_the_mean_size": 41.8, "mean_absolute_difference_in_changes_between_members_as_percent_of_their_mean_size": 9.1}, "rev-vdW-DF2 against r²SCAN+rVV10": {"on_each_member's_sign": {"agree": 2, "disagree": 0}, "on_each_pair's_order": {"agree": 1, "disagree": 0}, "mean_difference": 0.0, "mean_absolute_difference_as_percent_of_the_mean_size": 0.0, "mean_absolute_difference_in_changes_between_members_as_percent_of_their_mean_size": 0.0}, "RPBE against r²SCAN+rVV10": {"on_each_member's_sign": {"agree": 0, "disagree": 2}, "on_each_pair's_order": {"agree": 1, "disagree": 0}, "mean_difference": 0.61, "mean_absolute_difference_as_percent_of_the_mean_size": 154.4, "mean_absolute_difference_in_changes_between_members_as_percent_of_their_mean_size": 36.4}}}, {"quantity": "the reaction energy, in eV", "methods_and_checks": [{"for": ["H"], "about": "Plane-wave PAW DFT on slabs in the DFT code, with no zero-point terms. A learned potential proposed the structures, r²SCAN+rVV10 converged them, and any other method is a single point on those. This sort of step missed our check against measurements. Against 3 measured activation energies of hydrides' and HCl's sticking on Si(001) and Ge(001), with zero-point terms added and the lowest of our mechanisms for each, r²SCAN+rVV10 was off by 0.33 eV on average (98% of their mean size), and too low in each. On the same structures the error was 0.26 eV (77%) in HSE06-D3(BJ), 0.21 eV (62%) in rev-vdW-DF2, 0.19 eV (57%) in RPBE. An apparent activation energy of sticking is only a rough measure of the saddle's energy from the gas. RPBE has no dispersion term, so can put a state that dispersion binds, as it does a large adsorbed molecule, far too high. The methods' agreement is therefore also counted without it. A value “on a cluster” is a hybrid's on the slab, corrected to the named method on a cluster that is cut from it, and so isn't independent of that hybrid's."}, {"for": ["none"], "about": "Plane-wave PAW DFT on slabs in the DFT code, with no zero-point terms. A learned potential proposed the structures, r²SCAN+rVV10 converged them, and any other method is a single point on those. This sort of step missed our check against measurements. Against 3 measured activation energies of hydrides' and HCl's sticking on Si(001) and Ge(001), with zero-point terms added and the lowest of our mechanisms for each, r²SCAN+rVV10 was off by 0.33 eV on average (98% of their mean size), and too low in each. On the same structures the error was 0.26 eV (77%) in HSE06-D3(BJ), 0.21 eV (62%) in rev-vdW-DF2, 0.19 eV (57%) in RPBE. An apparent activation energy of sticking is only a rough measure of the saddle's energy from the gas. RPBE has no dispersion term, so can put a state that dispersion binds, as it does a large adsorbed molecule, far too high. The methods' agreement is therefore also counted without it."}], "members": [{"member": "H", "r²SCAN+rVV10": -2.44, "HSE06-D3(BJ)": -2.6, "rev-vdW-DF2": -2.28, "RPBE": -1.65, "ωB97M-V on a cluster": -2.59}, {"member": "none", "note": "Its own record lists a doubt.", "r²SCAN+rVV10": -2.33, "HSE06-D3(BJ)": -2.53, "rev-vdW-DF2": -2.16, "RPBE": -1.56}], "agreement": {"margin": 0.03, "all methods but RPBE and ωB97M-V on a cluster": {"on_each_member's_sign": {"agree": 2, "disagree": 0}, "on_each_pair's_order": {"agree": 1, "disagree": 0}}, "all methods": {"on_each_member's_sign": {"agree": 2, "disagree": 0}, "on_each_pair's_order": {"agree": 1, "disagree": 0}}, "HSE06-D3(BJ) against r²SCAN+rVV10": {"on_each_member's_sign": {"agree": 2, "disagree": 0}, "on_each_pair's_order": {"agree": 1, "disagree": 0}, "mean_difference": -0.18, "mean_absolute_difference_as_percent_of_the_mean_size": 7.5, "mean_absolute_difference_in_changes_between_members_as_percent_of_their_mean_size": 36.4}, "rev-vdW-DF2 against r²SCAN+rVV10": {"on_each_member's_sign": {"agree": 2, "disagree": 0}, "on_each_pair's_order": {"agree": 1, "disagree": 0}, "mean_difference": 0.165, "mean_absolute_difference_as_percent_of_the_mean_size": 6.9, "mean_absolute_difference_in_changes_between_members_as_percent_of_their_mean_size": 9.1}, "RPBE against r²SCAN+rVV10": {"on_each_member's_sign": {"agree": 2, "disagree": 0}, "on_each_pair's_order": {"agree": 1, "disagree": 0}, "mean_difference": 0.78, "mean_absolute_difference_as_percent_of_the_mean_size": 32.7, "mean_absolute_difference_in_changes_between_members_as_percent_of_their_mean_size": 18.2}}}]}